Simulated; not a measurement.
{"formula": "PtO2", "space_group": "P6_3mc", "property": "point defect", "of": {"defect": "F on O's site", "site": ["O", "2a", 0, 0, 0.1133]}, "method": {"name": "DD-RSH-CAM supercell at one k-point, with the atoms held where r²SCAN+rVV10 left them after a search in PBEsol, and corrected for its size, with a higher spin's energy counted from its closed shell's by a second code", "program": "VASP 6.6.1, with our DFT code for the band gap and the permittivities, our DFT code for the energy of a higher spin against its closed shell, and pydefect 0.10.1 for the correction", "known_error": "Seventeen donors' levels were 0.19 eV from measured ones on average, but the six deeper than 0.1 eV were 0.4 off and the worst 1.7. None of those checks against measurement had a state whose energy was counted from its closed shell's by a second code, as one is here."}, "notes": ["Charges from +1 to −1 were calculated, in a supercell of 72 atoms whose images lie 10.3 Å apart. There, at one mean-value k-point, away from Γ, VASP relaxed 13 defect structures with PBEsol, and then, with r²SCAN+rVV10, the best at each charge that the defect held. A relaxation stops, often at its first step in the second functional, once it is predicted to gain under 4 meV more in the first or 8 meV in the second, and that gain is counted. One that runs out of steps may have up to 50 meV left. The size correction (after Kumagai and Oba) uses a static permittivity of 3.7 to 12.9 by axis. Of two sites it is on the one that is lowest at a charge of +1, by 0.03 eV in PBEsol. Its other charges were started only there, and on another site its levels may differ.", "The remaining notes are on the crystal's structure and ground state.", "In our tests on compounds of Rh, Ir, Pd, Pt or Au with oxygen or a halogen, the gap in r²SCAN+rVV10 was typically 30 to 50% narrower than HSE06's, which may itself be too wide."], "caution": "Some of these results are doubtful; see the notes after them.", "structure": {"cell": {"a": 3.118, "c": 8.246}, "sites": [["Pt", "2b", "1/3", "2/3", 0], ["O", "2a", 0, 0, 0.1133], ["O", "2b", "1/3", "2/3", 0.387]], "relaxed_in": "r²SCAN+rVV10", "starting_structure": "a calculated one from the Materials Project"}, "values": {"host_band_gap_eV": 3.58, "stable_charges": [1, 0, -1], "transition_levels": [{"charges": "+1/0", "above_valence_band_eV": 1.64, "below_conduction_band_eV": 1.94}, {"charges": "0/-1", "above_valence_band_eV": 2.63, "below_conduction_band_eV": 0.95}]}, "ground_state": {"method": "r²SCAN+rVV10", "program": "our DFT code", "energy_above_hull_meV_per_atom": 73, "magnetic_order": "none"}, "notes_on_the_results": {"notes": ["VASP then ran DD-RSH-CAM on three of the defect's structures and on the perfect cell, with the atoms held. Those are the states that were stable in r²SCAN or might become so, and the hybrid hasn't tested any other charge. The valence-band top is the perfect cell's highest level, moved by r²SCAN's step from its k-point to the true top, and the gap of 3.6 eV is DD-RSH-CAM's by our DFT code. These values leave out spin–orbit coupling, which widens the ground state's gap by 0.02 eV. DD-RSH-CAM's share of exact exchange falls from 100% at short range to 13% at long range, which is the inverse of the crystal's electronic permittivity, and is half way between at 0.3 Å. Where a band edge is made of d levels whose shell isn't full, DD-RSH-CAM's gap can be far too wide: by 1 to 3 eV in the monoxides from MnO to NiO (Liu et al., 2020, J. Phys.: Condens. Matter 32, 015502). In our tests it is 0.7 eV too wide in TiO₂, whose shell is empty, and in LiCoO₂, whose cobalt has no moment, it is 6.5 eV where HSE06 gives 4.2.", "As the Fermi level rises through the gap, the defect's charge goes from +1 to 0, then −1. (+1/0) lies 1.64 eV above the valence-band top and 1.94 eV below the conduction-band bottom. (0/−1) lies 2.63 eV above the valence-band top and 0.95 eV below the conduction-band bottom.", "Counting from the valence-band top, the study from r²SCAN+rVV10's energies, in HSE06's gap of 3.0 eV, has (+1/0) at 1.50 eV; (0/−1) at 2.56 eV. That puts (+1/0) 1.55 eV and (0/−1) 0.49 eV below HSE06's conduction-band bottom.", "At a charge of +1, it has 3 Pt at 2.13 Å, where O had 3 Pt at 2.03 Å. At a charge of 0, with one unpaired electron and 87% of the atoms' spin on one Pt and one O, it has 3 Pt at 2.09 to 2.44 Å, where O had 3 Pt at 2.03 Å, and lies 0.4 Å off the site. At a charge of −1, with two unpaired electrons and 86% of the atoms' spin on two Pt and two O, it has 3 Pt at 2.01 to 2.41 Å and 1 O at 2.44 Å, where O had 3 Pt at 2.03 Å, and lies 0.5 Å off the site.", "Where a closed shell's last filled and first empty orbitals lay close in energy and were at least partly localised, our DFT code relaxed it in r²SCAN+rVV10 both without spin and as a triplet. For the charge of −1, where they lay 0.61 eV apart, the triplet was then relaxed in VASP too, and there it lies 0.39 eV higher than the closed shell once the spread carriers have moved with the band edges (0.13 eV lower before). So the spin at −1 is unsure in r²SCAN+rVV10. Our DFT code then ran DD-RSH-CAM on both spins, each held at its own structure in r²SCAN+rVV10. The higher spin's energy is VASP's for the closed shell plus our DFT code's difference, and its atoms' spins are our DFT code's, by Hirshfeld's partition. In DD-RSH-CAM the triplet at −1 is 0.90 eV lower than the closed shell, and takes its place. At the closed shell's structure instead, the triplet lies 0.59 eV lower than the closed shell. No state with opposed spins and no net moment was sought.", "At a charge of 0, DD-RSH-CAM leaves a force of 0.9 eV/Å, net of any in the perfect cell, on an atom, so that state might gain up to some tenths of an eV by relaxing.", "Each charge's spin was chosen at a k-point that splits degenerate levels, and in PBEsol unless another came close there or a triplet was run as above, so a higher one may be the true one. Only the nearest neighbours are listed, so longer bonds may be left out.", "The remaining notes are on the crystal's structure and ground state.", "The crystal lies 73 meV per atom above another structure of this formula, a measured one (COD 1530633) in space group Pnnm."]}, "run_times": {"this_property": ["Our DFT code, r²SCAN DFPT permittivity and Born charges with their ground state (6 atoms, 324 k-points, further k-points of its own for the field's response): 10 s on 4 vCPUs (AMD EPYC).", "Our DFT code, RPA@r²SCAN dielectric matrix at one q-point with its ground state (6 atoms, 9 k-points, 623 empty bands, 150 eV screening cutoff): 12 s on 4 vCPUs (Intel Xeon).", "Our DFT code, DD-RSH-CAM single point (6 atoms, 192 k-points): 18 s on 16 vCPUs (Intel Xeon).", "Our DFT code, DD-RSH-CAM's screened stand-in single point with band energies (6 atoms, 192 k-points, bands at 5 k-points): 38 s on 16 vCPUs (Intel Xeon).", "Our DFT code, r²SCAN single point, 2 runs (6 atoms): 5 s (192 k-points) and 7 s (720 k-points) on 4 vCPUs (AMD EPYC).", "Our DFT code, r²SCAN single point with band energies, 3 runs (6 atoms, 192 k-points): from 6 s (bands at 30 k-points) to 8 s (bands at 89 k-points) on 4 vCPUs (AMD EPYC), summing to 20 s.", "Our DFT code, HSE06 single point with band energies (6 atoms, 192 k-points, bands at 5 k-points): 35 s on 16 vCPUs (Intel Xeon).", "Our DFT code, r²SCAN single point with band energies (6 atoms, 324 k-points, bands at 4 k-points): 9 s on 4 vCPUs (Intel Xeon).", "Our DFT code, r²SCAN DFPT Γ-point phonons, permittivity and Born charges with their ground state (6 atoms, 324 k-points, further k-points of its own for the field's response): 71 s on 4 vCPUs (Intel Xeon).", "pydefect, finite-size charge corrections, 18 runs: 2 to 4 s each on 4 vCPUs, summing to 44 s.", "Our DFT code, r²SCAN+rVV10 relaxation of a supercell's atoms, to compare its spins, 2 runs (72 atoms, 1 k-point): 3.9 min (5 steps) and 11 min (spin-polarised, 6 steps) on 4 vCPUs (Intel Xeon).", "Our DFT code, DD-RSH-CAM single point of a supercell, to compare its spins, 3 runs (72 atoms, 1 k-point): from 2.9 min to 5.1 min (spin-polarised) on 4 vCPUs (Intel Xeon), summing to 12 min.", "Its runs, timed or not, include those on the perfect crystal, and the semilocal search for the defect's structures."]}}